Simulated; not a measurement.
{"material": "amorphous Al₆₁Hf₂₇Ti₁₂ oxide", "family": "amorphous high-κ oxides", "design": {"base": "Al", "second": "Ti", "second_percent": 12, "third": "Hf", "third_percent": 27, "fourth": null, "fourth_percent": 0, "nitrogen": 0}, "nominal_atomic_percent": {"Al": 22.63, "Hf": 10.02, "O": 62.89, "Ti": 4.45}, "method": "One cell of this glass, which learned potentials quenched from the melt and DFT then relaxed. One cell's values scatter about the glass's. Springs kept the hot anions from pairing. So fast a quench leaves more disorder than a real glass has, and the composition may really crystallise or unmix. VASP then calculated the cells in r²SCAN+rVV10 at one k-point, without spin. A cell counts as relaxed if no force is over 0.15 eV/Å. A learned potential proposes how the ions follow a strain or a field, and directions in which it slides are pinned. That can leave one cell's modulus a fifth too high. The moduli are Voigt's averages, an upper bound. Neighbours are counted within 1.32 times the cation's usual distance to its three nearest anions, and their means are over the cations. The mean bond length averages each kind of bond's median. The formation energy is from the elements' crystals and molecules, whose runs had their own cutoff and k-meshes, with no correction. The electrons' responses are plain r²SCAN's. The spectrum is of independent electrons on a finer mesh, with the empty bands raised by HSE06's shift. Tauc's line is fitted where α is 30,000 to 200,000 per cm, and no gap is given where it ends well below the cells' lowest transitions. The index is at 633 nm, from ε∞ in a finite field, with that spectrum's dispersion.", "check_against_measurements": {"summary": "Against measurements on dense films and bulk glasses of oxides and oxynitrides, this method's mean error, and its root-mean-square error in a change, were: density 1% low and 5% (45 cases); Young's modulus 18% low and 21% (29 cases); index 1% high and 3% (34 cases); dielectric constant κ 3% low and 37% (76 cases); Tauc gap 13% low and 23% (31 cases, and 1 with no value). Over amorphous materials of all sorts, they were 1% high and 2% for 50 bond lengths, and 1% high and 13% for 53 coordination numbers. No formation energy or thermal conductivity was compared.", "properties": {"density": {"bar": "met", "least_change_taken_as_resolved": "12%"}, "Young's modulus": {"bar": "missed, with an error in a change of 21% (23% among films), against a bar of 11% and 64% for predicting no change", "least_change_taken_as_resolved": "26%"}, "refractive index": {"bar": "missed, with an error in a change of 4.1% among films, against a bar of 3.5% and 19% for predicting no change", "least_change_taken_as_resolved": "7%"}, "dielectric constant κ": {"bar": "missed, with an error in a change of 37% (45% among films), against a bar of 15% and 90% for predicting no change", "least_change_taken_as_resolved": "57%"}, "Tauc gap": {"bar": "missed, with an error in a change of 23%, against a bar of 9% and 39% for predicting no change", "least_change_taken_as_resolved": "26%"}, "mean bond length": {"bar": "missed, with an error in a change of 2.7% among films, against a bar of 2% and 22% for predicting no change", "least_change_taken_as_resolved": "4%"}, "mean coordination number": {"bar": "missed, with an error in a change of 13% (15% among films), against a bar of 10% and 69% for predicting no change", "least_change_taken_as_resolved": "17%"}}}, "atoms_in_the_cell": {"Al": 22, "Hf": 10, "O": 63, "Ti": 5}, "density_g_per_cm3": 5.499, "youngs_modulus_gpa": 167.577, "mean_coordination": 5.351, "mean_bond_length_angstrom": 1.938, "formation_energy_ev_per_atom": -3.384, "static_dielectric_constant": 14.471, "refractive_index": 1.934, "tauc_gap_ev": 3.968, "bulk_modulus_gpa": 138.367, "shear_modulus_gpa": 64.545, "electronic_dielectric_constant": 3.637, "hse06_gap_between_levels_at_gamma_ev": 4.319, "failures": [], "structure_from_the_learned_potential": {"cubic_cell_side_angstrom": 10.316, "positions_angstrom": {"Al": [[5.908, 7.05, 7.565], [9.043, 10.284, 3.536], [2.53, 5.537, 2.579], [3.545, 2.371, 3.184], [0.199, 9.644, 5.769], [2.208, 2.207, 8.398], [2.898, 1.608, 5.642], [6.607, 1.149, 2.596], [2.703, 9.555, 4.54], [7.498, 8.651, 5.712], [2.519, 6.949, 7.932], [3.058, 0.357, 0.442], [8.312, 3.887, 7.905], [6.685, 8.642, 2.988], [1.155, 9.21, 1.98], [9.551, 1.712, 8.56], [9.392, 6.913, 7.433], [1.004, 1.882, 2.523], [8.958, 7.489, 1.4], [3.909, 6.798, 5.567], [5.426, 0.446, 5.293], [3.847, 7.794, 2.999]], "Hf": [[5.407, 3.792, 5.896], [0.108, 6.958, 4.12], [8.455, 2.434, 5.254], [0.452, 9.362, 9.031], [0.409, 5.005, 9.697], [4.856, 7.368, 0.211], [7.567, 5.798, 4.901], [7.267, 5.386, 10.202], [4.456, 9.743, 8.173], [7.386, 9.576, 10.019]], "O": [[2.124, 3.726, 9.319], [6.806, 7.624, 4.413], [6.256, 10.165, 3.768], [0.725, 6.489, 8.349], [0.84, 1.053, 8.406], [1.644, 5.053, 1.0], [7.492, 4.272, 6.335], [9.038, 8.866, 4.765], [9.763, 3.378, 9.057], [5.357, 5.463, 0.964], [2.629, 1.546, 1.75], [3.783, 0.797, 4.233], [0.291, 7.728, 2.191], [6.071, 4.721, 3.897], [2.215, 2.794, 6.761], [4.221, 7.7, 7.272], [4.054, 8.446, 4.769], [1.772, 0.217, 5.716], [3.354, 6.157, 9.38], [9.908, 8.728, 7.236], [8.594, 4.085, 4.037], [8.7, 5.574, 8.521], [4.839, 3.24, 7.676], [3.572, 4.093, 2.279], [7.588, 7.312, 6.889], [8.924, 0.329, 9.352], [9.287, 5.632, 0.758], [4.176, 0.726, 6.63], [7.381, 4.019, 1.551], [3.823, 3.231, 4.88], [10.316, 3.724, 5.863], [0.299, 0.253, 2.741], [1.753, 2.543, 3.999], [2.238, 8.725, 8.296], [3.56, 6.251, 3.889], [4.617, 3.19, 0.132], [9.487, 6.268, 5.744], [9.405, 8.332, 10.134], [5.322, 8.108, 2.112], [8.272, 9.043, 2.283], [5.894, 6.012, 8.946], [7.097, 3.523, 9.183], [1.466, 9.871, 0.411], [10.203, 3.056, 1.855], [6.049, 0.666, 8.867], [3.242, 6.875, 1.535], [2.515, 5.89, 6.376], [2.684, 9.162, 2.779], [8.178, 1.513, 3.274], [5.319, 2.324, 2.65], [8.681, 6.328, 3.072], [6.0, 8.467, 8.885], [5.473, 5.912, 6.076], [4.096, 9.299, 10.294], [1.145, 5.283, 3.746], [6.389, 2.049, 5.353], [1.243, 8.387, 4.862], [6.635, 0.393, 1.056], [9.58, 0.787, 5.21], [3.405, 1.152, 9.177], [7.225, 7.367, 0.575], [6.293, 9.657, 6.393], [8.515, 2.193, 7.273]], "Ti": [[9.057, 4.35, 2.309], [5.559, 2.44, 9.097], [5.566, 4.149, 2.277], [1.584, 4.093, 5.43], [3.347, 4.612, 0.154]]}}, "structure_relaxed_by_dft": {"cubic_cell_side_angstrom": 10.307, "positions_angstrom": {"Al": [[5.909, 7.049, 7.562], [9.031, 10.275, 3.523], [2.517, 5.53, 2.578], [3.547, 2.369, 3.175], [0.202, 9.634, 5.756], [2.214, 2.21, 8.39], [2.891, 1.615, 5.626], [6.599, 1.155, 2.591], [2.706, 9.548, 4.537], [7.509, 8.65, 5.708], [2.519, 6.95, 7.927], [3.066, 0.355, 0.441], [8.298, 3.876, 7.905], [6.68, 8.634, 2.979], [1.163, 9.195, 1.974], [9.542, 1.706, 8.564], [9.388, 6.906, 7.428], [1.001, 1.874, 2.524], [8.95, 7.477, 1.396], [3.908, 6.795, 5.566], [5.42, 0.445, 5.287], [3.847, 7.78, 3.0]], "Hf": [[5.398, 3.794, 5.9], [0.097, 6.964, 4.117], [8.441, 2.433, 5.248], [0.449, 9.355, 9.021], [0.403, 5.0, 9.684], [4.843, 7.359, 0.209], [7.558, 5.802, 4.906], [7.255, 5.378, 10.198], [4.451, 9.73, 8.155], [7.38, 9.554, 10.017]], "O": [[2.108, 3.731, 9.3], [6.809, 7.626, 4.409], [6.265, 10.16, 3.764], [0.728, 6.492, 8.342], [0.845, 1.056, 8.407], [1.635, 5.05, 0.998], [7.478, 4.264, 6.339], [9.047, 8.842, 4.743], [9.738, 3.372, 9.067], [5.355, 5.464, 0.972], [2.625, 1.541, 1.749], [3.789, 0.798, 4.226], [0.295, 7.717, 2.184], [6.069, 4.71, 3.906], [2.212, 2.798, 6.754], [4.219, 7.687, 7.268], [4.059, 8.439, 4.767], [1.76, 0.232, 5.689], [3.343, 6.159, 9.375], [9.893, 8.72, 7.223], [8.58, 4.09, 4.039], [8.699, 5.565, 8.513], [4.821, 3.232, 7.675], [3.564, 4.086, 2.283], [7.586, 7.296, 6.874], [8.922, 0.323, 9.361], [9.273, 5.629, 0.762], [4.162, 0.721, 6.619], [7.374, 4.023, 1.564], [3.816, 3.228, 4.875], [10.299, 3.708, 5.849], [0.302, 0.244, 2.737], [1.748, 2.535, 3.998], [2.242, 8.729, 8.273], [3.549, 6.242, 3.889], [4.601, 3.203, 0.128], [9.487, 6.253, 5.741], [9.395, 8.309, 10.112], [5.32, 8.09, 2.11], [8.269, 9.035, 2.273], [5.885, 6.007, 8.942], [7.08, 3.519, 9.182], [1.481, 9.845, 0.403], [10.199, 3.053, 1.859], [6.044, 0.664, 8.857], [3.23, 6.868, 1.533], [2.519, 5.886, 6.378], [2.689, 9.15, 2.777], [8.172, 1.523, 3.263], [5.312, 2.326, 2.641], [8.668, 6.329, 3.068], [6.005, 8.456, 8.864], [5.475, 5.912, 6.073], [4.107, 9.294, 10.28], [1.136, 5.276, 3.742], [6.372, 2.051, 5.347], [1.258, 8.372, 4.863], [6.618, 0.392, 1.056], [9.554, 0.777, 5.204], [3.407, 1.155, 9.171], [7.22, 7.363, 0.572], [6.293, 9.65, 6.387], [8.508, 2.186, 7.27]], "Ti": [[9.06, 4.353, 2.316], [5.55, 2.43, 9.093], [5.568, 4.153, 2.284], [1.58, 4.089, 5.42], [3.333, 4.608, 0.156]]}}, "run_times": ["melt and quench on the learned potential PET-MAD-S 1.6 (with VASP's single points, to correct its pressure), 6 runs (97 to 102 atoms): 2,924 to 8,528 s each on 4 vCPUs (AMD EPYC, Intel Xeon).", "r²SCAN+rVV10 relaxation in VASP, 6 runs (97 to 102 atoms): 225 to 704 s each on 16 vCPUs (AMD EPYC, Intel Xeon).", "r²SCAN response to a field in VASP, 4 runs (97 to 102 atoms): 725 to 824 s each on 16 vCPUs (AMD EPYC, Intel Xeon).", "r²SCAN+rVV10 force constants in VASP, 4 runs (97 to 102 atoms): 475 to 997 s each on 16 vCPUs (AMD EPYC, Intel Xeon).", "r²SCAN+rVV10 elastic constants in VASP, 6 runs (97 to 102 atoms): 812 to 1,135 s each on 16 vCPUs (AMD EPYC, Intel Xeon).", "HSE06 levels in VASP, 4 runs (97 to 102 atoms): 139 to 303 s each on 16 vCPUs (AMD EPYC, Intel Xeon).", "r²SCAN optical spectrum in VASP, 4 runs (97 to 102 atoms): 448 to 775 s each on 16 vCPUs (AMD EPYC)."]}